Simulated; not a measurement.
{"material": "amorphous Ta₇₄Te₂₆ oxide", "family": "optical oxide films and glasses", "design": {"base": "Ta", "second": "Te", "second_percent": 26, "third": null, "third_percent": 0, "fourth": null, "fourth_percent": 0}, "nominal_atomic_percent": {"O": 70.33, "Ta": 21.96, "Te": 7.72}, "method": "One cell of this glass, which learned potentials quenched from the melt and DFT then relaxed. One cell's values scatter about the glass's. Springs kept the hot anions from pairing. So fast a quench leaves more disorder than a real glass has, and the composition may really crystallise or unmix. VASP then calculated the cells in r²SCAN+rVV10 at one k-point, without spin. A learned potential proposes how the ions follow a strain or a field, and directions in which it slides are pinned. That can leave one cell's modulus a fifth too high. The moduli are Voigt's averages, an upper bound. Neighbours are counted within 1.32 times the cation's usual distance to its three nearest anions, and their means are over the cations. The mean bond length averages each kind of bond's median. The formation energy is from the elements' crystals and molecules, with no correction. The electrons' responses are plain r²SCAN's. The spectrum is of independent electrons on a finer mesh, with the empty bands raised by HSE06's shift. Tauc's line is fitted where α is 30,000 to 200,000 per cm, and no gap is given where it ends well below the cells' lowest transitions. The index is at 633 nm, from ε∞ in a finite field, with that spectrum's dispersion.", "check_against_measurements": {"summary": "Against measurements on dense films and bulk glasses of oxides and oxynitrides, this method's mean error, and its root-mean-square error in a change, were: density 1% low and 5% (45 cases); Young's modulus 18% low and 21% (29 cases); index 1% high and 3% (34 cases); dielectric constant κ 3% low and 37% (76 cases); Tauc gap 13% low and 23% (31 cases, and 1 with no value). Over amorphous materials of all sorts, they were 1% high and 2% for 50 bond lengths, and 1% high and 13% for 53 coordination numbers. No formation energy or thermal conductivity was compared.", "properties": {"density": {"bar": "met", "least_change_taken_as_resolved": "12%"}, "Young's modulus": {"bar": "missed, with an error in a change of 21% (23% among films), against a bar of 11% and 64% for predicting no change", "least_change_taken_as_resolved": "26%"}, "refractive index": {"bar": "missed, with an error in a change of 4.1% among films, against a bar of 3.5% and 19% for predicting no change", "least_change_taken_as_resolved": "7%"}, "dielectric constant κ": {"bar": "missed, with an error in a change of 37% (45% among films), against a bar of 15% and 90% for predicting no change", "least_change_taken_as_resolved": "57%"}, "Tauc gap": {"bar": "missed, with an error in a change of 23%, against a bar of 9% and 39% for predicting no change", "least_change_taken_as_resolved": "26%"}, "mean bond length": {"bar": "missed, with an error in a change of 2.7% among films, against a bar of 2% and 22% for predicting no change", "least_change_taken_as_resolved": "4%"}, "mean coordination number": {"bar": "missed, with an error in a change of 13% (15% among films), against a bar of 10% and 69% for predicting no change", "least_change_taken_as_resolved": "17%"}}}, "atoms_in_the_cell": {"O": 71, "Ta": 22, "Te": 8}, "density_g_per_cm3": 6.763, "youngs_modulus_gpa": 71.929, "mean_coordination": 5.067, "mean_bond_length_angstrom": 1.944, "formation_energy_ev_per_atom": -2.561, "bulk_modulus_gpa": 62.771, "shear_modulus_gpa": 27.474, "failures": [], "structure_from_the_learned_potential": {"cubic_cell_side_angstrom": 11.515, "positions_angstrom": {"O": [[1.222, 0.32, 3.699], [8.204, 2.288, 6.651], [9.278, 5.846, 10.996], [3.45, 6.168, 6.676], [0.038, 6.39, 4.825], [9.303, 1.98, 9.912], [0.721, 11.505, 6.604], [9.849, 5.693, 7.024], [3.815, 1.981, 3.274], [8.193, 1.328, 0.78], [6.098, 6.731, 11.196], [6.534, 10.097, 3.983], [6.701, 9.241, 9.629], [1.482, 2.615, 6.243], [6.014, 7.017, 6.427], [6.952, 4.687, 5.517], [8.71, 6.276, 2.273], [4.035, 3.779, 5.356], [9.029, 7.559, 4.734], [6.425, 0.491, 10.542], [10.395, 3.653, 0.333], [5.622, 5.551, 2.048], [9.844, 4.03, 5.118], [5.812, 2.931, 1.478], [11.182, 8.683, 11.493], [10.699, 4.883, 2.702], [10.653, 1.577, 4.773], [3.777, 10.459, 2.644], [8.091, 0.099, 8.514], [5.707, 1.631, 7.935], [8.468, 3.443, 2.48], [8.094, 4.5, 8.285], [2.14, 1.401, 1.399], [0.41, 1.858, 8.771], [3.941, 0.929, 11.087], [3.142, 2.63, 8.345], [9.289, 10.558, 11.04], [7.014, 10.06, 1.054], [7.846, 7.105, 8.541], [1.367, 3.363, 3.915], [3.564, 4.913, 9.742], [5.337, 8.25, 1.921], [4.883, 7.71, 8.607], [3.519, 3.565, 0.675], [11.473, 1.067, 11.285], [10.423, 7.42, 9.129], [5.542, 0.574, 1.821], [3.146, 6.096, 1.077], [2.79, 11.389, 8.274], [0.436, 9.557, 4.373], [10.633, 4.383, 9.211], [3.376, 0.916, 5.986], [10.369, 10.928, 1.879], [2.668, 7.984, 2.985], [1.268, 3.524, 10.819], [8.67, 9.165, 2.774], [5.288, 10.09, 7.156], [10.853, 7.968, 2.308], [1.346, 10.315, 1.606], [0.934, 6.844, 7.516], [1.137, 6.323, 10.708], [5.288, 4.454, 7.613], [11.021, 2.052, 2.267], [8.408, 8.203, 0.19], [4.517, 6.207, 4.203], [7.634, 9.183, 6.48], [3.068, 9.96, 4.995], [4.796, 9.752, 11.483], [2.723, 8.883, 7.414], [9.506, 10.637, 5.036], [7.544, 4.288, 0.197]], "Ta": [[5.599, 10.237, 2.338], [5.098, 5.466, 5.866], [9.146, 4.767, 1.165], [3.548, 10.485, 6.703], [9.718, 9.303, 1.172], [11.387, 11.32, 4.97], [2.904, 2.441, 4.857], [8.335, 0.5, 10.533], [11.025, 2.788, 10.257], [0.429, 0.541, 1.47], [10.179, 6.72, 3.439], [6.611, 8.544, 11.378], [3.934, 1.831, 1.354], [11.052, 3.158, 3.738], [1.755, 1.388, 7.632], [2.426, 4.887, 11.185], [2.042, 9.779, 3.292], [8.458, 4.164, 6.442], [8.264, 9.329, 4.635], [9.283, 5.817, 9.153], [6.597, 8.269, 7.81], [4.143, 6.883, 2.475]], "Te": [[5.773, 4.874, 0.324], [4.79, 3.248, 8.907], [4.819, 11.071, 10.126], [7.261, 1.949, 2.283], [7.131, 0.733, 7.066], [3.089, 7.209, 8.201], [0.199, 5.486, 6.489], [0.46, 7.965, 9.991]]}}, "structure_relaxed_by_dft": {"cubic_cell_side_angstrom": 11.465, "positions_angstrom": {"O": [[1.266, 0.316, 3.692], [8.124, 2.291, 6.57], [9.297, 5.787, 10.952], [3.396, 6.134, 6.639], [11.288, 6.635, 4.713], [9.257, 2.033, 9.814], [0.715, 11.416, 6.547], [9.812, 5.699, 6.982], [3.836, 1.933, 3.265], [8.14, 1.353, 0.725], [6.156, 6.631, 11.2], [6.6, 10.01, 3.956], [6.589, 9.193, 9.682], [1.416, 2.623, 6.177], [5.954, 6.991, 6.453], [6.895, 4.672, 5.472], [8.474, 6.224, 2.252], [3.969, 3.765, 5.312], [8.725, 7.399, 4.885], [6.341, 0.528, 10.425], [10.398, 3.608, 0.339], [5.595, 5.446, 2.057], [9.843, 4.011, 5.127], [5.834, 2.901, 1.516], [11.116, 8.978, 11.313], [10.574, 4.981, 2.695], [10.557, 1.559, 4.667], [3.862, 10.379, 2.743], [8.006, 0.136, 8.413], [5.631, 1.652, 7.85], [8.581, 3.349, 2.527], [8.07, 4.483, 8.253], [2.137, 1.432, 1.397], [0.357, 1.818, 8.678], [3.894, 0.827, 11.087], [3.077, 2.665, 8.284], [9.187, 10.567, 10.943], [7.359, 9.841, 1.252], [7.777, 7.06, 8.582], [1.302, 3.374, 3.829], [3.554, 4.937, 9.693], [5.441, 8.155, 1.939], [4.764, 7.658, 8.637], [3.55, 3.545, 0.644], [11.436, 1.028, 11.195], [10.398, 7.421, 9.116], [5.608, 0.541, 1.762], [3.188, 6.073, 1.048], [2.797, 11.375, 8.269], [0.365, 9.504, 4.237], [10.631, 4.383, 9.172], [3.304, 0.908, 5.938], [10.327, 10.868, 1.91], [2.689, 7.937, 2.941], [1.31, 3.486, 10.731], [8.912, 8.821, 2.976], [5.225, 10.022, 7.199], [10.764, 7.834, 1.946], [1.442, 10.268, 1.564], [0.885, 6.907, 7.353], [1.102, 6.352, 10.718], [5.256, 4.424, 7.593], [11.014, 2.023, 2.202], [8.502, 8.066, 0.016], [4.499, 6.196, 4.207], [7.58, 9.197, 6.611], [3.005, 9.854, 5.007], [5.026, 9.788, 0.209], [2.669, 8.849, 7.448], [9.463, 10.541, 5.115], [7.56, 4.203, 0.271]], "Ta": [[5.634, 10.182, 2.297], [5.059, 5.419, 5.857], [9.172, 4.77, 1.155], [3.491, 10.422, 6.71], [9.578, 9.3, 1.145], [11.306, 11.281, 4.915], [2.819, 2.432, 4.792], [8.275, 0.557, 10.402], [11.014, 2.771, 10.193], [0.454, 0.504, 1.43], [9.878, 6.937, 3.328], [6.698, 8.417, 11.421], [3.942, 1.82, 1.355], [10.915, 3.19, 3.628], [1.735, 1.387, 7.561], [2.402, 4.906, 11.131], [2.035, 9.704, 3.29], [8.417, 4.177, 6.406], [8.185, 9.225, 4.792], [9.292, 5.803, 9.092], [6.498, 8.202, 7.865], [4.184, 6.83, 2.466]], "Te": [[5.784, 4.769, 0.343], [4.729, 3.225, 8.875], [4.812, 10.939, 10.168], [7.313, 1.929, 2.283], [7.044, 0.764, 6.968], [2.987, 7.136, 8.161], [0.158, 5.611, 6.254], [0.46, 8.027, 9.979]]}}, "run_times": ["melt and quench on the learned potential PET-MAD-S 1.6 (with VASP's single points, to correct its pressure), 6 runs (98 to 101 atoms): 3,628 to 9,030 s each on 4 vCPUs (AMD EPYC, Intel Xeon).", "r²SCAN+rVV10 relaxation in VASP, 6 runs (98 to 101 atoms): 357 to 1,441 s each on 16 vCPUs (AMD EPYC, Intel Xeon).", "r²SCAN response to a field in VASP, 4 runs (98 to 101 atoms): 1,184 to 3,323 s each on 16 vCPUs (AMD EPYC, Intel Xeon).", "r²SCAN response to a field in VASP (again, by damped steps, as the Born charges had missed their sum rule), 2 runs (101 atoms): 3,050 to 3,966 s each on 16 vCPUs (AMD EPYC).", "r²SCAN+rVV10 force constants in VASP, 4 runs (98 to 101 atoms): 682 to 1,077 s each on 16 vCPUs (AMD EPYC).", "r²SCAN+rVV10 elastic constants in VASP, 6 runs (98 to 101 atoms): 624 to 1,270 s each on 16 vCPUs (AMD EPYC, Intel Xeon).", "HSE06 levels in VASP, 4 runs (98 to 101 atoms): 250 to 319 s each on 16 vCPUs (AMD EPYC, Intel Xeon).", "r²SCAN optical spectrum in VASP, 4 runs (98 to 101 atoms): 467 to 889 s each on 16 vCPUs (AMD EPYC, Intel Xeon)."]}